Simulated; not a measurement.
{"step": "Al(CH3)Cl* → AlCl* + CH3*", "face": "Ni(111)", "about": "Part of a network of reactions for the thermal atomic layer deposition of Ni on itself. The slab was cut from the crystal at rev-vdW-DF2's lattice (a = 3.497 Å), and is 6.1 Å thick, with its lowest 50% of atoms held. It's a magnet in rev-vdW-DF2, with up to 0.7 μB on an atom, and the learned potentials that proposed its structures take no spin. In rev-vdW-DF2's tests of this slab with Cl, CO and an adatom, a finer k-mesh than the energies' moved an energy of adsorption by up to 0.01 eV (0.8%), a wider cell (where the site was the same) by 0.007 eV (0.4%), and more held layers by 0.01 eV (0.6%), where the percentages are of those energies' mean size. r²SCAN+rVV10 makes the clean slab a stronger magnet than rev-vdW-DF2 does (0.81 μB an atom against 0.65), and can stand apart on it: counted from CH₄ and H₂, it puts a C atom 0.48 eV higher, against at most 0.13 on the pure metals without spin.", "method": "Plane-wave PAW DFT in our DFT code. rev-vdW-DF2 made the structures and vibrations, from starts that learned potentials proposed, and r²SCAN+rVV10, optB88-vdW and RPBE are single points on those structures. optB88-vdW is close kin to rev-vdW-DF2, so their agreement shows little, and RPBE has no dispersion, so it binds large fragments too weakly. A star marks what is adsorbed. Each fragment is alone in its cell on a clean face, where a film that grows is crowded and rough. Energies are electronic, with no zero-point energy unless they say so. The slab is Ni64, with its lowest 32 atoms held, in a cell of 0.85 nm² by 22.5 Å, with a dipole correction. Its k-mesh is 2×2 shifted for structures and 3×3 shifted for energies, which are extrapolated from a Gaussian smearing of 0.2 eV. Each energy had a search for lower electronic states. rev-vdW-DF2's also tested for a magnet, and the other methods have spin only where it found one. Wavenumbers are with the slab held still, so by the reduced mass the stretch of a bond to one of its atoms is too low, by up to about half where that atom is much the lighter. Reactants and products are each at their lowest found, and apart, from runs that aren't among those timed here. Atoms count as bonded within 1.22 times the sum of their covalent radii plus 0.1 Å, and hollows of different stacking aren't told apart.", "search": "The learned potential PET-MAD began 18 scans and 40 guesses with the bonds half made, and refined the lowest, which it also tried at 24 other places. Another learned potential climbed from 32 copies of the lowest tops. DFT tried 2 of the lowest paths, and a lower one may exist. Moves between sites and conformers are taken to be faster than the step. One calculator jumped between all these structures, which is the likely cause of any warning on its trajectory's energy.", "known_errors": ["Against 15 barriers of small molecules on Ru, Rh, Ir and NiAl, derived from measurements (three are those of functionals that match molecular beams, one of them RPBE), the mean absolute error was 0.41 eV (46% of the mean size) in rev-vdW-DF2, 0.50 (55%) in r²SCAN+rVV10, 0.35 (39%) in optB88-vdW and 0.16 (18%) in RPBE. On average rev-vdW-DF2 put the 7 from the gas 0.56 eV (77%) too low, the 5 splittings on the surface 0.29 eV (31%) too low and the 3 recombinations 0.28 eV (22%) too high. In rev-vdW-DF2, 29 differences between them of over 0.2 eV (0.87 on average) were 58% off, and 86% had the right sign. So rev-vdW-DF2 missed our pass mark (0.2 eV and 25%, with differences under 50% off and 85% right in sign). RPBE met it. Trends between faces are barely tested. No measured case had a halogen, a precursor or a large ligand, or was on Mo or a silicide.", "In all 26 whole reactions that were checked against tabulated enthalpies (of metal halides, carbonyls and RuO₄), all four methods put the way from the gaseous precursor to the film too far uphill, by a mean 1.6 to 1.9 eV a molecule (47% to 57% of the mean size). Their spread doesn't show this error, and how it's shared among the steps is unknown.", "A random 162 steps were searched again on PET-MAD alone, about three times as hard and from another seed. In rev-vdW-DF2 its top was over 0.1 eV lower (about 14% of a typical barrier) in 24, and that much higher in 11. Only 10 of the lower ones were converged saddles that lead to the products, and those were at most 0.5 eV lower.", "As a test of the program alone, VASP made r²SCAN+rVV10 single points on the same structures for 1099 steps of smaller fragments without spin. Its barriers differed from our DFT code's by a mean 0.004 eV (0.6% of their mean size), and by at most 0.03."], "outcome": "The top is a saddle that was converged on DFT's forces, with a negative curvature along its mode. DFT relaxations from its two sides gave the structures before and after it. Those could stop at 0.05 eV/Å, so either may be a shelf and no true minimum.", "top_above_the_reactants_eV": {"rev-vdW-DF2": 0.35, "r²SCAN+rVV10": 0.39, "optB88-vdW": 0.4, "RPBE": 0.43, "range": "0.08 eV, 20% of their mean size (0.05 eV without RPBE)"}, "reaction_energy_eV": {"rev-vdW-DF2": -0.16, "r²SCAN+rVV10": -0.14, "optB88-vdW": -0.05, "RPBE": 0.02, "range": "0.18 eV, of values near zero (0.11 eV without RPBE)", "signs": "too near zero to tell"}, "rates": {"about": "By transition-state theory, at kT/h over the highest in free energy of the top and the two sides, with no tunnelling, diffusion or count of equivalent paths. Where two fragments meet, a constant is per site, and is to be multiplied by both coverages. The adsorbate's atoms vibrate harmonically on a rigid slab, with imaginary modes and those under 50 cm⁻¹ raised to that, which understates the entropy of what is loosely bound.", "°C": [200, 300, 400], "forward": {"rev-vdW-DF2_zero_point_change_to_the_top_eV": -0.02, "rev-vdW-DF2_prefactor_over_the_top_at_300_°C_per_s": "7.5e+11", "log10_rate_constant_per_s": {"rev-vdW-DF2": [8.4, 9.0, 9.4], "r²SCAN+rVV10": [8.0, 8.6, 9.1], "optB88-vdW": [7.9, 8.6, 9.1], "RPBE": [7.6, 8.3, 8.9], "range": [0.8, 0.7, 0.5], "range_without_RPBE": [0.5, 0.4, 0.3]}}, "backward": {"rev-vdW-DF2_zero_point_change_to_the_top_eV": 0.02, "rev-vdW-DF2_prefactor_over_the_top_at_300_°C_per_s": "6.6e+12", "log10_rate_constant_per_s": {"rev-vdW-DF2": [7.1, 8.2, 8.9], "r²SCAN+rVV10": [6.9, 8.0, 8.7], "optB88-vdW": [7.8, 8.7, 9.3], "RPBE": [8.2, 9.1, 9.6], "range": [1.3, 1.1, 0.9], "range_without_RPBE": [0.9, 0.7, 0.6]}}}, "in_rev-vdW-DF2": {"apart": {"Al(CH3)Cl*": "Al to 4 Ni; Cl to 1 Ni", "AlCl*": "Al to 3 Ni", "CH3*": "C to 3 Ni"}, "along_the_path": {"before": {"eV_against_the_top_on_the_structures_mesh": -0.04, "parting_Al1–C2_Å": 2.06, "bonded": "Al to 3 Ni; C to 1 Ni"}, "top": {"eV_against_the_top_on_the_structures_mesh": 0.0, "parting_Al1–C2_Å": 2.38, "bonded": "Al to 3 Ni; C to 1 Ni"}, "after": {"eV_against_the_top_on_the_structures_mesh": -0.5, "parting_Al1–C2_Å": 4.38, "bonded": "Al to 3 Ni; C to 3 Ni"}}, "at_the_top": {"bonds_to_the_slab_Å": {"Al1–Ni(s)": [2.33, 2.33, 2.36], "C2–Ni(s)": [2.03]}, "own_bonds_Å": {"Al1–C2": 2.38, "C2–H3": 1.11, "C2–H4": 1.1, "C2–H5": 1.12, "Al1–Cl6": 2.11}, "bader_charge_e": 0.81, "bader_charges_e": {"Al1": 1.96, "C2": -0.42, "H3": 0.01, "H4": 0.04, "H5": 0.02, "Cl6": -0.8}, "work_function_eV": {"clean": 5.33, "with_it": 5.32}, "d_band_centre_of_the_bonded_atoms_when_clean_eV": -1.46, "moment_of_the_cell_μB": {"clean": 41.45, "with_it": 40.33}, "largest_move_of_a_slab_atom_Å": 0.22, "wavenumbers_cm-1": "76i 44 88 106 122 149 163 225 391 559 601 666 1206 1362 1367 2763 2874 2978", "structure_Å": "Al1 0.00 0.00 1.86; C2 0.31 2.34 2.12; H3 0.98 1.81 2.84; H4 -0.64 2.56 2.63; H5 0.84 3.32 2.03; Cl6 -0.14 -0.58 3.88; Ni(s) -1.26 -0.51 -0.03; Ni(s) 0.03 1.69 0.22; Ni(s) 1.29 -0.51 -0.02"}}, "run_times": ["a search for a fragment's poses with the learned potential PET-MAD (70 atoms): 468 s on 16 vCPUs (Intel Xeon).", "a search for a step's saddles with the learned potential PET-MAD (70 atoms): 945 s on 16 vCPUs (AMD EPYC).", "rev-vdW-DF2 search for a saddle and its ends in our DFT code, with the learned potential PET-MAD choosing the steps (70 atoms): 797 s on 16 vCPUs (AMD EPYC).", "rev-vdW-DF2 relaxation of a slab in our DFT code (64 atoms): 78 s on 16 vCPUs (AMD EPYC).", "rev-vdW-DF2 single point on a slab in our DFT code, with a search for lower electronic states, 3 runs (64 to 70 atoms): 145 to 563 s each on 16 vCPUs (AMD EPYC, Intel Xeon).", "r²SCAN+rVV10 single point on a slab in our DFT code, with a search for lower electronic states, 2 runs (64 to 70 atoms): 550 to 567 s each on 16 vCPUs (AMD EPYC, Intel Xeon).", "optB88-vdW single point on a slab in our DFT code, with a search for lower electronic states, 2 runs (64 to 70 atoms): 158 to 355 s each on 16 vCPUs (AMD EPYC, Intel Xeon).", "RPBE single point on a slab in our DFT code, with a search for lower electronic states, 2 runs (64 to 70 atoms): 250 to 316 s each on 16 vCPUs (Intel Xeon).", "searches for saddles and their ends with a learned potential, and not DFT (70 atoms): 18 s on one shared H100.", "rev-vdW-DF2 force constants of an adsorbate by finite differences in our DFT code (70 atoms): 2,031 s on 16 vCPUs (Intel Xeon)."]}